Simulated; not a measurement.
{"formula": "Co2Ge", "space_group": "P6_3/mmc", "property": "a calculation that gave no result", "of": {"calculation": "a slab", "settings": {"faces": 3, "most_electrons": 2100, "hybrid_electrons": 1200, "states": true, "thickness": 12, "hybrid": false}, "face": "(1 1 -2 1)", "cut": "1 of 2"}, "method": {"name": "a slab, for the crystal as relaxed in r²SCAN", "program": "dft"}, "notes": ["The remaining notes are on the crystal's structure and ground state.", "A real form can lie above another if it is made at high pressure or temperature. DFT can also misrank two forms, as r²SCAN puts rutile above anatase, and hcp Co above bcc.", "r²SCAN puts the magnetic metals Cr, Fe and Co too low in energy beside many of their compounds, so one that has been made can seem unstable, most of all where that element is among its competing phases.", "r²SCAN can give a metal moments that are too large, or that the real one lacks, and can choose the wrong order."], "caution": "The crystal's structure or ground state is in some doubt; see the notes after the results.", "structure": {"cell": {"a": 4.034, "c": 4.901}, "sites": [["Co", "2a", 0, 0, 0], ["Co", "2c", "1/3", "2/3", 0.25], ["Ge", "2d", "1/3", "2/3", 0.75]], "relaxed_in": "r²SCAN", "starting_structure": "a calculated one from the Materials Project"}, "ground_state": {"method": "r²SCAN", "program": "dft", "energy_above_hull_meV_per_atom": 138, "magnetic_order": "antiferromagnetic"}, "notes_on_the_results": {"notes": ["The slab of (1 1 -2 1) gave no values. A run needed more time or memory than it was given.", "The remaining notes are on the crystal's structure and ground state.", "Another structure of this formula, one from the Materials Project in space group Pnma, lies 56 meV per atom below the crystal.", "In its magnetic order, a distortion strains the crystal by up to 1.3% and shifts atoms by up to 0.09 Å, which is averaged out in the structure that is given."]}, "run_times": {"this_calculation": ["The learned potential PET-OMat, first guess at the structure, which DFT may not use (12 atoms): 9 s on 4 vCPUs (AMD EPYC).", "The learned potential PET-OMat, screening and relaxations of candidate slabs, 4 runs (at most 96 atoms): from 68 s (1 face) to 6.1 min (11 faces) on 16 vCPUs, summing to 11 min.", "r²SCAN relaxation in a fixed cell, with its SCF unconverged, 4 runs (84 atoms, 20 k-points, spin-polarised, cell with vacuum): 50 min to 2.0 h each on 32 vCPUs (AMD EPYC), summing to 5.7 h.", "r²SCAN relaxation in a fixed cell, with its SCF unconverged, 7 runs (spin-polarised, cell with vacuum): from 30 min (48 atoms, 30 k-points) to 4.6 h (72 atoms, 24 k-points) on 16 vCPUs (AMD EPYC), summing to 11 h.", "r²SCAN relaxation in a fixed cell, out of memory, 6 runs (spin-polarised, cell with vacuum): from 6 s (84 atoms, 20 k-points) to 9 s (48 atoms, 30 k-points) on 32 vCPUs (AMD EPYC), summing to 40 s.", "r²SCAN relaxation in a fixed cell, unfinished, 2 runs (72 atoms, 24 k-points, spin-polarised, cell with vacuum): 6.9 to 7.1 h each on 16 vCPUs (AMD EPYC).", "Together these used 583 vCPU-hours."]}}